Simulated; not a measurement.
{"material": "amorphous Ti₀.₉Sn₀.₁O₁.₇₁N₀.₁₉ on GaN", "family": "amorphous insulators on GaN and silicon carbide", "design": {"channel": "GaN", "host": "Ti", "guest": "Sn", "share": 0.1, "nitrogen": 0.1}, "what": "one cell of amorphous Ti₀.₉Sn₀.₁O₁.₇₁N₀.₁₉", "formula": "Sn4Ti33N8O62", "method": "Quenched from the melt with the learned potential PET-MAD, which also gave the vibrations, and relaxed with its cell in r²SCAN (our DFT code). The gap with vibrations is from one snapshot, so its difference from the gap at rest is noisy. A gap is at Γ. It passes over one filled level for every 20 anions, and up to as many empty ones that are spread over fewer than ten atoms. The optical permittivity is from r²SCAN in VASP.", "check_against_measurements": {"summary": "Barriers for holes were compared with 18 photoemission values from three groups, mostly of simple oxides on GaN. A change of insulator within one group's values was 0.63 eV off, against 1.03 eV for predicting no change, but among the metal oxides alone it was hardly better than predicting no change. Barriers for electrons failed the same check (1.6 eV off, no better than no change), and oxynitrides, the interface's own dipole and the other properties are unchecked.", "properties": {"barrier for holes": {"bar": "missed, with an error in a change of 0.63 eV, where 0.5 was allowed and predicting no change gives 1.03", "least_change_taken_as_resolved": "0.65 eV"}}, "failed": {"barrier for electrons": "an error in a change of 1.63 eV, against a bar of 0.50 and 1.60 for predicting no change"}}, "known_limit": "Against 12 measured cases on GaN and SiC, ten of this method's conduction edges were within about 0.8 eV, as often high as low. MgO's was about 3 eV too low, and that of an oxide of Al and Ti 1.5 eV too high. So a change in the barrier for electrons between insulators was no better than predicting none.", "caveats": ["By our own rule, a cell is partly crystallised if its cations' strongest Bragg peak is over half a perfect crystal's. Glassy ones have 0.15 to 0.4 of it, and some lie between.", "The hybrid's gaps of these glasses can miss those of real films by about 2 eV either way. Silica's is 9.9 eV against a measured 8.9 (Afanas'ev and Stesmans, 2000), and MgO's barriers on GaN are 2.3 eV for holes and 0.1 for electrons, against a measured 1.2 and 2.8 (Supardan and colleagues, 2019)."], "quench_ps": 14.1, "partly_crystallised": false, "gap_ev": {"r2scan": 2.838, "hse06": 3.891, "dielectric_dependent_pbe0": 4.239, "dielectric_dependent_pbe0_with_vibrations": 3.873}, "cations": {"Sn": {"anions_around": 5.5, "median_bond_angstrom": 2.058}, "Ti": {"anions_around": 5.242, "median_bond_angstrom": 1.929}}, "largest_force_left_ev_angstrom": 0.038, "structure_from_learned_potential": {"lattice_angstrom": [[11.346, 0.0, 0.0], [0.0, 11.346, 0.0], [0.0, 0.0, 11.346]], "sites_fractional": [["O", 0.3309, 0.0311, 0.9646], ["O", 0.2944, 0.6916, 0.3098], ["O", 0.134, 0.8538, 0.9029], ["O", 0.1979, 0.2402, 0.5685], ["O", 0.0219, 0.6508, 0.3091], ["O", 0.0031, 0.0554, 0.9507], ["Ti", 0.8836, 0.6797, 0.7283], ["Ti", 0.7513, 0.9049, 0.098], ["Ti", 0.1244, 0.1579, 0.6846], ["O", 0.8135, 0.6463, 0.5821], ["Ti", 0.3268, 0.5718, 0.9487], ["O", 0.6934, 0.0576, 0.1255], ["N", 0.9014, 0.4142, 0.2441], ["Ti", 0.7068, 0.6801, 0.2065], ["Ti", 0.5067, 0.5049, 0.233], ["O", 0.4719, 0.3662, 0.6057], ["Ti", 0.1611, 0.7476, 0.026], ["O", 0.1602, 0.0315, 0.0981], ["O", 0.9945, 0.3749, 0.9289], ["O", 0.4828, 0.1271, 0.2304], ["Ti", 0.0729, 0.4883, 0.844], ["Ti", 0.4436, 0.0052, 0.368], ["Ti", 0.5039, 0.3544, 0.4468], ["O", 0.6578, 0.5097, 0.1757], ["O", 0.7246, 0.1771, 0.6513], ["N", 0.067, 0.0409, 0.5658], ["Ti", 0.744, 0.4269, 0.3018], ["O", 0.4391, 0.5396, 0.8481], ["O", 0.7065, 0.9088, 0.6521], ["N", 0.5698, 0.2047, 0.48], ["Sn", 0.7533, 0.2024, 0.4758], ["O", 0.8076, 0.2031, 0.9011], ["O", 0.385, 0.4839, 0.117], ["O", 0.1234, 0.8696, 0.4205], ["Ti", 0.6218, 0.198, 0.206], ["N", 0.3242, 0.7123, 0.0432], ["Ti", 0.7773, 0.629, 0.9595], ["N", 0.2327, 0.0192, 0.7473], ["O", 0.7022, 0.4014, 0.4607], ["Sn", 0.2199, 0.9406, 0.5742], ["O", 0.3735, 0.9449, 0.4981], ["O", 0.723, 0.961, 0.9262], ["O", 0.8471, 0.4123, 0.6815], ["Ti", 0.7772, 0.2834, 0.7573], ["Ti", 0.6746, 0.128, 0.9687], ["Ti", 0.9021, 0.6459, 0.4409], ["Sn", 0.7193, 0.8849, 0.4736], ["O", 0.1035, 0.2783, 0.3302], ["O", 0.1466, 0.1898, 0.8589], ["O", 0.6194, 0.7399, 0.4787], ["Ti", 0.6657, 0.874, 0.7967], ["O", 0.8213, 0.0346, 0.4649], ["Ti", 0.2485, 0.3881, 0.1054], ["Ti", 0.1169, 0.7502, 0.7594], ["O", 0.965, 0.2037, 0.1214], ["O", 0.909, 0.5896, 0.875], ["O", 0.8447, 0.6163, 0.1161], ["O", 0.9047, 0.9159, 0.1067], ["N", 0.3925, 0.9169, 0.2255], ["O", 0.5221, 0.5282, 0.3979], ["O", 0.7693, 0.2337, 0.2964], ["O", 0.2107, 0.7797, 0.641], ["Ti", 0.15, 0.7565, 0.313], ["Ti", 0.1712, 0.0263, 0.9075], ["O", 0.9646, 0.8135, 0.7327], ["O", 0.9653, 0.209, 0.734], ["O", 0.285, 0.2392, 0.1183], ["O", 0.8903, 0.8212, 0.4475], ["Ti", 0.9525, 0.2614, 0.2784], ["O", 0.4411, 0.1195, 0.691], ["Ti", 0.4185, 0.0236, 0.8176], ["Ti", 0.5474, 0.2288, 0.6513], ["O", 0.6099, 0.5633, 0.6555], ["O", 0.9839, 0.5119, 0.4969], ["O", 0.9193, 0.2713, 0.4787], ["O", 0.1942, 0.635, 0.8643], ["N", 0.7733, 0.5983, 0.3539], ["O", 0.5302, 0.6766, 0.2133], ["O", 0.5943, 0.9734, 0.3912], ["Ti", 0.9802, 0.9788, 0.4402], ["O", 0.5034, 0.8881, 0.8021], ["O", 0.1402, 0.8201, 0.1708], ["Ti", 0.9857, 0.2138, 0.9004], ["O", 0.1293, 0.4543, 0.1844], ["Ti", 0.5787, 0.4826, 0.7882], ["O", 0.0372, 0.6126, 0.7131], ["O", 0.2885, 0.1045, 0.3427], ["O", 0.0639, 0.6251, 0.0526], ["O", 0.9912, 0.061, 0.2979], ["O", 0.6743, 0.5217, 0.9147], ["Ti", 0.6522, 0.5909, 0.5025], ["Ti", 0.9941, 0.5462, 0.181], ["Ti", 0.0051, 0.0459, 0.1287], ["Ti", 0.9738, 0.3863, 0.5901], ["O", 0.6268, 0.2559, 0.0633], ["Sn", 0.3258, 0.0715, 0.1502], ["O", 0.5392, 0.1052, 0.8961], ["O", 0.7457, 0.7315, 0.8209], ["O", 0.0931, 0.4022, 0.7146], ["O", 0.3538, 0.3449, 0.3802], ["O", 0.7324, 0.832, 0.2511], ["O", 0.221, 0.4387, 0.9522], ["Ti", 0.3871, 0.759, 0.193], ["O", 0.6937, 0.7543, 0.047], ["Ti", 0.2354, 0.2406, 0.4078], ["N", 0.6221, 0.3239, 0.7824], ["O", 0.5705, 0.3493, 0.2745]]}, "structure_after_r2scan": {"lattice_angstrom": [[11.416, 0.297, -0.179], [0.297, 11.393, -0.231], [-0.179, -0.231, 11.04]], "sites_fractional": [["O", 0.357, 0.0418, 0.9506], ["O", 0.2899, 0.6949, 0.3054], ["O", 0.1524, 0.8475, 0.8941], ["O", 0.1479, 0.2633, 0.5764], ["O", 0.0185, 0.6472, 0.3041], ["O", 0.0163, 0.0348, 0.948], ["Ti", 0.8734, 0.6978, 0.7339], ["Ti", 0.7521, 0.9106, 0.1084], ["Ti", 0.1117, 0.155, 0.6914], ["O", 0.8157, 0.647, 0.5832], ["Ti", 0.3212, 0.5549, 0.9501], ["O", 0.6996, 0.0656, 0.1325], ["N", 0.9103, 0.4057, 0.2374], ["Ti", 0.7025, 0.6801, 0.2067], ["Ti", 0.5072, 0.5058, 0.2371], ["O", 0.4885, 0.38, 0.6306], ["Ti", 0.1554, 0.7391, 0.0182], ["O", 0.1836, 0.0226, 0.0896], ["O", 0.9879, 0.3746, 0.947], ["O", 0.4843, 0.1223, 0.2394], ["Ti", 0.0551, 0.5032, 0.8617], ["Ti", 0.4315, 0.9957, 0.3834], ["Ti", 0.5052, 0.3686, 0.4623], ["O", 0.6587, 0.505, 0.1785], ["O", 0.7424, 0.1786, 0.6484], ["N", 0.0652, 0.037, 0.5698], ["Ti", 0.7549, 0.4273, 0.2957], ["O", 0.4243, 0.5217, 0.8405], ["O", 0.7188, 0.9139, 0.6434], ["N", 0.5775, 0.2208, 0.4886], ["Sn", 0.7562, 0.2107, 0.4682], ["O", 0.8183, 0.1966, 0.9146], ["O", 0.3817, 0.4828, 0.1208], ["O", 0.1206, 0.8686, 0.4109], ["Ti", 0.6077, 0.2015, 0.1983], ["N", 0.3151, 0.7046, 0.0452], ["Ti", 0.7554, 0.6417, 0.9497], ["N", 0.2425, 0.0168, 0.7404], ["O", 0.7064, 0.4104, 0.4557], ["Sn", 0.2185, 0.9275, 0.57], ["O", 0.3715, 0.908, 0.4968], ["O", 0.7278, 0.957, 0.9392], ["O", 0.8555, 0.3984, 0.6691], ["Ti", 0.7968, 0.2838, 0.7603], ["Ti", 0.6861, 0.1232, 0.9559], ["Ti", 0.9096, 0.643, 0.4437], ["Sn", 0.7226, 0.8855, 0.4582], ["O", 0.1151, 0.2733, 0.3232], ["O", 0.1469, 0.1804, 0.8755], ["O", 0.6236, 0.7454, 0.4715], ["Ti", 0.6549, 0.9061, 0.7836], ["O", 0.8184, 0.0368, 0.4454], ["Ti", 0.2513, 0.3861, 0.116], ["Ti", 0.112, 0.7455, 0.7515], ["O", 0.9807, 0.1871, 0.1139], ["O", 0.8893, 0.5883, 0.8676], ["O", 0.8345, 0.6143, 0.1105], ["O", 0.9056, 0.9138, 0.1124], ["N", 0.3879, 0.9183, 0.226], ["O", 0.5189, 0.5355, 0.4042], ["O", 0.7627, 0.2435, 0.2834], ["O", 0.1962, 0.7675, 0.6252], ["Ti", 0.1408, 0.7513, 0.3015], ["Ti", 0.1786, 0.0179, 0.9094], ["O", 0.9639, 0.8226, 0.7407], ["O", 0.9681, 0.2036, 0.7484], ["O", 0.2879, 0.235, 0.1345], ["O", 0.8977, 0.8196, 0.453], ["Ti", 0.9645, 0.2536, 0.2828], ["O", 0.4249, 0.1522, 0.684], ["Ti", 0.4112, 0.0337, 0.7876], ["Ti", 0.5627, 0.2272, 0.6671], ["O", 0.6126, 0.5727, 0.6552], ["O", 0.9935, 0.5045, 0.4965], ["O", 0.9235, 0.2646, 0.462], ["O", 0.1875, 0.6253, 0.8635], ["N", 0.7813, 0.5994, 0.3522], ["O", 0.529, 0.677, 0.2136], ["O", 0.5831, 0.9861, 0.418], ["Ti", 0.9769, 0.9785, 0.4374], ["O", 0.4954, 0.8943, 0.7651], ["O", 0.1179, 0.8251, 0.161], ["Ti", 0.9916, 0.2156, 0.9354], ["O", 0.1324, 0.4595, 0.1921], ["Ti", 0.5666, 0.4782, 0.77], ["O", 0.0246, 0.616, 0.7173], ["O", 0.3033, 0.1118, 0.4038], ["O", 0.0577, 0.615, 0.0402], ["O", 0.002, 0.0583, 0.296], ["O", 0.6498, 0.5429, 0.9088], ["Ti", 0.6591, 0.598, 0.5031], ["Ti", 0.9867, 0.5388, 0.1728], ["Ti", 0.0222, 0.0237, 0.1238], ["Ti", 0.9915, 0.3809, 0.5889], ["O", 0.5893, 0.2342, 0.0425], ["Sn", 0.3482, 0.069, 0.1336], ["O", 0.5946, 0.0856, 0.819], ["O", 0.7357, 0.7525, 0.8211], ["O", 0.084, 0.4085, 0.7371], ["O", 0.3481, 0.3549, 0.416], ["O", 0.7296, 0.8355, 0.2656], ["O", 0.2179, 0.4307, 0.9605], ["Ti", 0.384, 0.7577, 0.1945], ["O", 0.6827, 0.7645, 0.056], ["Ti", 0.2353, 0.2525, 0.4324], ["N", 0.6422, 0.3282, 0.7929], ["O", 0.5503, 0.3506, 0.2727]]}, "run_times": ["r²SCAN and HSE06 on the channel's crystal in our DFT code (4 atoms): 11 s on 16 vCPUs (Intel Xeon).", "melt, quench and vibrations of the glass with PET-MAD, 6 runs (107 atoms): 1,695 to 3,002 s each on 4 vCPUs (AMD EPYC).", "r²SCAN relaxation of the glass in our DFT code, 6 runs (107 atoms): 358 to 1,811 s each on 16 vCPUs (Intel Xeon).", "levels of the glass in our DFT code, once with HSE06 and twice with dielectric-dependent PBE0, 6 runs (107 atoms): 450 to 1,489 s each on 16 vCPUs (Intel Xeon).", "melt and quench of the insulator on the channel with PET-MAD, 10 runs (290 atoms): 1,040 to 1,725 s each on 16 vCPUs (AMD EPYC).", "r²SCAN relaxation of the stack in our DFT code, 10 runs (380 atoms): 795 to 1,694 s each on 16 vCPUs (Intel Xeon)."]}